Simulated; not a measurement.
{"material": "amorphous SiO₂/largely crystalline HfO₂ with an oxide layer of Mg, at 3.6×10¹⁴ cations/cm²", "family": "thinner and thicker dipole layers between amorphous silica and largely crystalline hafnia", "design": {"dopant": "Mg", "codopant": null, "share": 50, "cations": 4}, "added_cations_1e14_per_cm2": {"Mg": 3.63}, "method": "Learned potentials made this structure. NEP89 quenched the two films, and PET-MAD relaxed them, and then, with every mass set to 25 u, melted the middle of the stack at 5000 K, held it at 3200 K for 4.5 ps, cooled it to 1400 K in 9 ps and then to 100 K, and relaxed it. r²SCAN at 500 eV (PAW, Γ point, dipole correction) then relaxed it for up to 12 steps, towards 0.12 eV/Å. Atoms tagged 0 stayed where the potentials put them, and those tagged 2 moved as one body. The undoped stacks' and crystalline oxides' values were calculated beforehand in the DFT code, with the same PAW files. A threshold shift is the vacuum step of a blank, which is the same stack with a layer of HfO₂, less this stack's. The blank's layer has as many cations as this one. What HSE06 adds to the blank is taken from a blank with eight. No cell was tested for whether bonds still join the silica to the hafnia.", "check_against_measurements": "At this dose the method failed its check. With La, Al and Y, mean shifts from the blank were 0.165 V off, where predicting no shift gives 0.166, though the three came out in the measured order. From the stack with no layer, which wasn't the check's zero, they were 0.05 V off. The measured values were interpolated or scaled from other doses, and the other elements and quantities are unchecked at this one. Measured with Mg alone, in other stacks: −0.2 V (Ritzenthaler et al., ICICDT 2015) and −0.5 V (Sato et al., VLSI Symposium 2008), both at unknown doses.", "limits": "There is no silicon channel, gate metal or fixed charge, and the layer was put at the interface by hand. The potentials have no explicit long-range electrostatics. PET-MAD's energies favour large dipoles more than r²SCAN's do, so it probably exaggerates differences between layers. The slab's free faces can set its gap. The melt's height is fixed by an assumed volume for each oxide, which the added thickness mostly repeats.", "note": "This is one small glass. Its step scatters from glass to glass by 0.6 to 1.2 V, depending on the layer, so only the mean of many is a prediction. A state's shares are as the DFT code divides it among the atoms, and another division would give other shares.", "zero_of_the_shifts": "The blank only adds HfO₂ to HfO₂, which should shift nothing, yet its vacuum step lies 0.21 ± 0.05 V from that of the stack with no layer, for an unknown cause. So the zero of these shifts is unsure by about that much, and those from the blank were mostly more negative than the measured ones.", "threshold_shift_of_all_cells_V": {"mean": -0.235, "standard_error": 0.078, "cells": 127, "mean_from_the_stack_with_no_layer": -0.021}, "r2SCAN": {"vacuum_step_hafnia_less_silica_eV": -1.855, "slab_gap_eV": 3.665, "highest_filled_state_shares": {"O": 0.95, "Si": 0.04, "Hf": 0.01, "Mg": 0.01}, "lowest_empty_state_shares": {"O": 0.42, "Si": 0.0, "Hf": 0.56, "Mg": 0.02}, "threshold_shift_V": -0.065, "largest_force_left_eV_per_angstrom": 0.102, "dopants": {"Mg": {"effective_coordination_number": 3.82, "oxygen_bond_angstrom": 1.999, "share_of_its_oxygens_on_Si": 0.33, "share_of_its_oxygens_on_Hf": 0.73}}, "Si_O_Si_bridges": 43, "oxygens_on_one_Si": 10, "O_O_bonds": 0}, "structure_from_the_learned_potentials": {"cell_angstrom": [10.5, 10.5, 27.0], "elements": "O O O O O O O O Si O Si O O O Si O Si O O Si O Si O O Si Si Si O O O Si O O O Si O Si O O O Si O O O O O O O O Si Si Si Si O Si O O O O Si O O Si O Si O Si O O O Si Si Hf O O Hf Hf O O O O Hf O O O O O Hf O Hf O O O O Hf O O Hf O Hf O Hf O O O O O O Hf O O O O Hf Hf Hf O Hf O O Hf O O O Hf O Hf O O O Hf Hf O O Hf O Hf O O O Hf O Hf O O Mg Mg Mg O Mg O O", "tags": "00101010110110110010100000011110010101010110100010100010111100111010101121212222121221211112112121121212221122221211212211212212212211211112121111111111", "positions_angstrom": [[5.346, 7.885, 5.374], [6.791, 5.822, 5.775], [6.673, 8.698, 9.362], [0.037, 2.566, 6.59], [8.541, 5.391, 11.972], [3.437, 4.273, 8.009], [5.822, 7.456, 14.336], [1.665, 0.792, 5.622], [3.661, 8.949, 11.136], [6.082, 0.675, 10.03], [1.586, 2.216, 6.384], [7.243, 5.075, 9.747], [9.972, 9.74, 12.496], [2.336, 8.826, 7.121], [7.221, 10.288, 9.294], [1.802, 3.212, 9.97], [7.77, 0.373, 6.223], [4.191, 5.452, 5.751], [6.146, 4.116, 11.872], [1.474, 7.513, 7.597], [4.86, 1.842, 12.124], [8.383, 5.905, 6.044], [7.542, 0.557, 7.819], [5.347, 9.317, 7.571], [9.937, 8.491, 5.834], [5.214, 8.133, 8.686], [2.143, 9.734, 5.76], [0.271, 4.013, 11.897], [4.645, 8.64, 12.353], [4.074, 8.123, 9.785], [9.941, 10.368, 11.03], [5.153, 6.782, 7.77], [8.458, 3.424, 7.91], [2.118, 2.344, 12.529], [2.932, 2.97, 8.824], [3.62, 0.018, 10.766], [5.375, 6.476, 6.173], [4.119, 0.428, 18.0], [8.534, 5.994, 7.67], [2.169, 8.394, 11.484], [9.028, 3.075, 6.412], [4.907, 3.399, 14.142], [9.852, 4.978, 9.681], [8.937, 9.77, 5.924], [0.211, 6.793, 11.441], [9.098, 7.178, 5.298], [3.725, 9.862, 5.319], [1.899, 6.135, 6.818], [8.523, 10.471, 10.233], [8.52, 4.809, 8.78], [7.023, 5.342, 11.347], [2.922, 4.879, 6.578], [5.168, 9.394, 5.942], [10.449, 7.977, 7.289], [2.723, 9.368, 14.951], [0.84, 8.941, 5.056], [6.244, 6.678, 11.771], [0.211, 9.242, 10.056], [7.225, 2.204, 13.264], [1.082, 2.674, 11.341], [6.382, 10.398, 5.509], [2.355, 1.893, 7.771], [1.004, 7.912, 10.466], [4.203, 2.341, 9.582], [5.868, 2.897, 12.872], [8.192, 1.866, 5.715], [4.707, 1.222, 10.625], [2.261, 3.598, 5.787], [1.567, 7.166, 9.165], [8.988, 4.465, 5.56], [9.991, 5.275, 11.269], [5.128, 7.143, 12.901], [3.993, 2.35, 21.519], [4.013, 9.004, 15.884], [2.704, 4.103, 21.889], [5.606, 7.582, 16.268], [1.328, 4.102, 20.42], [0.206, 9.352, 20.123], [7.985, 5.845, 19.929], [7.98, 9.347, 19.928], [6.97, 2.433, 16.201], [3.99, 9.35, 21.52], [6.865, 7.608, 18.241], [5.459, 5.851, 20.122], [5.144, 7.6, 21.941], [6.727, 5.742, 16.313], [2.732, 9.35, 19.937], [5.418, 4.042, 16.382], [4.189, 7.531, 17.936], [0.676, 3.926, 16.347], [0.136, 1.382, 10.999], [7.95, 7.599, 21.881], [1.588, 0.605, 18.336], [3.898, 6.156, 13.024], [1.327, 7.603, 20.421], [6.632, 9.397, 16.399], [2.699, 0.6, 21.891], [3.054, 9.223, 17.897], [9.592, 9.55, 16.285], [3.996, 5.85, 21.517], [6.915, 0.687, 18.28], [6.579, 4.102, 20.414], [6.825, 4.035, 18.269], [10.39, 7.603, 21.945], [5.146, 4.101, 21.942], [2.702, 7.603, 21.893], [1.758, 2.083, 16.241], [1.584, 3.968, 18.144], [9.238, 9.35, 21.512], [2.735, 5.854, 19.936], [0.208, 2.353, 20.123], [5.454, 9.353, 20.124], [4.118, 4.071, 17.946], [9.24, 2.352, 21.513], [3.035, 2.37, 14.27], [0.276, 0.616, 16.775], [5.142, 0.602, 21.944], [3.093, 2.186, 17.848], [7.948, 0.603, 21.877], [10.388, 0.601, 21.941], [0.259, 7.728, 16.268], [1.956, 4.047, 14.727], [7.951, 4.104, 21.89], [1.631, 7.652, 18.259], [6.571, 0.602, 20.412], [7.982, 2.359, 19.929], [8.089, 9.384, 17.759], [0.211, 5.853, 20.128], [10.393, 4.1, 21.943], [9.368, 0.755, 18.14], [1.325, 0.602, 20.419], [9.24, 5.849, 21.515], [1.988, 8.073, 14.325], [9.3, 7.391, 17.602], [6.574, 7.602, 20.411], [1.406, 5.914, 16.378], [2.95, 5.879, 17.788], [4.334, 2.221, 16.203], [1.652, 9.537, 16.292], [2.734, 2.348, 19.938], [8.03, 5.838, 17.827], [5.456, 2.353, 20.124], [8.188, 2.431, 17.812], [10.011, 7.102, 14.676], [9.34, 4.301, 17.374], [2.738, 5.932, 14.504], [0.218, 8.114, 13.194], [8.247, 2.113, 14.734], [2.854, 0.308, 14.29], [5.644, 0.667, 16.727], [4.136, 5.758, 16.044], [9.745, 2.235, 15.948]]}, "structure_after_r2SCAN": {"cell_angstrom": [10.5, 10.5, 27.0], "elements": "O O O O O O O O Si O Si O O O Si O Si O O Si O Si O O Si Si Si O O O Si O O O Si O Si O O O Si O O O O O O O O Si Si Si Si O Si O O O O Si O O Si O Si O Si O O O Si Si Hf O O Hf Hf O O O O Hf O O O O O Hf O Hf O O O O Hf O O Hf O Hf O Hf O O O O O O Hf O O O O Hf Hf Hf O Hf O O Hf O O O Hf O Hf O O O Hf Hf O O Hf O Hf O O O Hf O Hf O O Mg Mg Mg O Mg O O", "tags": "00101010110110110010100000011110010101010110100010100010111100111010101121212222121221211112112121121212221122221211212211212212212211211112121111111111", "positions_angstrom": [[5.346, 7.885, 5.374], [6.791, 5.822, 5.775], [6.665, 8.699, 9.364], [0.037, 2.566, 6.59], [8.524, 5.363, 11.933], [3.437, 4.273, 8.009], [5.973, 7.224, 14.148], [1.665, 0.792, 5.622], [3.651, 8.92, 11.134], [6.067, 0.676, 10.031], [1.586, 2.216, 6.384], [7.22, 5.032, 9.692], [9.931, 9.738, 12.517], [2.336, 8.826, 7.121], [7.207, 10.287, 9.286], [1.766, 3.208, 9.933], [7.77, 0.373, 6.223], [4.191, 5.452, 5.751], [6.162, 4.07, 11.801], [1.474, 7.513, 7.597], [4.867, 1.798, 12.171], [8.383, 5.905, 6.044], [7.542, 0.557, 7.819], [5.347, 9.317, 7.571], [9.937, 8.491, 5.834], [5.214, 8.133, 8.686], [2.143, 9.734, 5.76], [0.276, 3.971, 11.895], [4.631, 8.574, 12.352], [4.066, 8.123, 9.774], [9.906, 10.349, 11.034], [5.153, 6.782, 7.77], [8.458, 3.424, 7.91], [2.143, 2.204, 12.414], [2.932, 2.97, 8.824], [3.618, -0.004, 10.796], [5.375, 6.476, 6.173], [4.307, 0.144, 17.788], [8.534, 5.994, 7.67], [2.157, 8.384, 11.463], [9.028, 3.075, 6.412], [5.112, 3.332, 14.104], [9.853, 4.955, 9.678], [8.937, 9.77, 5.924], [0.2, 6.758, 11.426], [9.098, 7.178, 5.298], [3.725, 9.862, 5.319], [1.899, 6.135, 6.818], [8.492, 10.459, 10.247], [8.52, 4.809, 8.78], [7.022, 5.307, 11.273], [2.922, 4.879, 6.578], [5.168, 9.394, 5.942], [10.449, 7.977, 7.289], [2.828, 9.115, 14.76], [0.84, 8.941, 5.056], [6.226, 6.656, 11.578], [0.168, 9.207, 10.081], [7.372, 2.125, 13.064], [1.073, 2.631, 11.294], [6.382, 10.398, 5.509], [2.355, 1.893, 7.771], [0.992, 7.889, 10.462], [4.175, 2.346, 9.636], [5.999, 2.84, 12.8], [8.192, 1.866, 5.715], [4.689, 1.199, 10.633], [2.261, 3.598, 5.787], [1.56, 7.158, 9.162], [8.988, 4.465, 5.56], [9.989, 5.235, 11.264], [5.158, 7.047, 12.767], [4.197, 2.063, 21.309], [4.123, 8.666, 15.651], [2.908, 3.816, 21.679], [5.77, 7.298, 16.084], [1.532, 3.815, 20.209], [0.41, 9.066, 19.912], [8.19, 5.558, 19.718], [8.184, 9.06, 19.718], [7.142, 2.112, 15.988], [4.194, 9.063, 21.309], [7.047, 7.326, 18.03], [5.663, 5.564, 19.911], [5.348, 7.313, 21.73], [6.898, 5.469, 16.115], [2.936, 9.064, 19.726], [5.598, 3.786, 16.174], [4.378, 7.27, 17.763], [0.851, 3.652, 16.152], [0.096, 1.358, 10.977], [8.154, 7.312, 21.67], [1.771, 0.345, 18.134], [3.935, 6.056, 12.857], [1.531, 7.316, 20.211], [6.801, 9.123, 16.196], [2.903, 0.314, 21.68], [3.241, 8.954, 17.692], [9.764, 9.281, 16.077], [4.2, 5.563, 21.307], [7.099, 0.405, 18.075], [6.783, 3.815, 20.204], [7.025, 3.75, 18.06], [10.594, 7.316, 21.734], [5.35, 3.814, 21.731], [2.906, 7.316, 21.682], [1.92, 1.818, 16.037], [1.761, 3.693, 17.941], [9.442, 9.063, 21.302], [2.94, 5.567, 19.725], [0.412, 2.066, 19.913], [5.658, 9.066, 19.914], [4.286, 3.789, 17.726], [9.444, 2.065, 21.302], [3.227, 2.12, 14.063], [0.442, 0.356, 16.577], [5.346, 0.315, 21.733], [3.268, 1.905, 17.629], [8.153, 0.316, 21.666], [10.593, 0.314, 21.73], [0.432, 7.458, 16.085], [2.19, 3.789, 14.58], [8.156, 3.817, 21.679], [1.821, 7.372, 18.049], [6.776, 0.315, 20.201], [8.186, 2.072, 19.718], [8.266, 9.101, 17.546], [0.415, 5.566, 19.918], [10.597, 3.813, 21.732], [9.553, 0.482, 17.946], [1.529, 0.315, 20.209], [9.444, 5.562, 21.304], [1.968, 7.865, 14.186], [9.486, 7.131, 17.446], [6.778, 7.315, 20.2], [1.57, 5.647, 16.176], [3.128, 5.616, 17.583], [4.504, 1.924, 15.987], [1.823, 9.304, 16.135], [2.938, 2.061, 19.727], [8.223, 5.564, 17.617], [5.66, 2.066, 19.913], [8.368, 2.153, 17.592], [10.054, 6.807, 14.567], [9.522, 4.032, 17.168], [2.856, 5.686, 14.347], [0.095, 8.011, 13.154], [8.4, 1.728, 14.507], [2.969, 0.06, 14.1], [5.834, 0.406, 16.526], [4.304, 5.53, 15.865], [9.892, 1.955, 15.739]]}, "run_times": ["melt and quench of 2 cells with the learned potential PET-MAD, 64 runs (152 atoms): 2,771 to 5,399 s each on 4 vCPUs (AMD EPYC, Intel Xeon).", "r²SCAN relaxation, 128 runs (152 atoms): 72 to 537 s each on 16 vCPUs (AMD EPYC, Intel Xeon).", "HSE06 single point, 4 runs (152 atoms): 340 to 747 s each on 16 vCPUs (AMD EPYC, Intel Xeon)."]}